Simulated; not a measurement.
{"series": "Competing phases: rutile TiO₂ with n times 1 B for Ti and 1 F for O, in the lowest arrangement found, stress-free", "what_changes": "the share", "about": "These values are gathered from the members' own records, and the series may have further members that aren't given here. A pair of members is compared in the methods that have both. The methods disagree on it if two put it in opposite orders, each by more than any stated margin, and it's otherwise too close to tell if one is within that margin. Signs are counted likewise. A percentage is null where the mean size is within the margin. Agreement between methods doesn't show that they're right.", "quantities": [{"quantity": "the anatase phase's energy over the rutile one's, in meV per formula unit", "methods_and_checks": [{"for": ["n = 0"], "about": "DFT in VASP at 0 K, in small ordered cells, from structures that the learned potential PET-MAD proposed. Each functional has its own relaxations, but for HSE06, which is on the r²SCAN+rVV10 structures. Of the checks against measurements that bear on such cells, r²SCAN+rVV10 passed none and missed 1, as the members' records say. Every method here puts undoped anatase, brookite and α-PbO₂-type TiO₂ below rutile, though all three are measured to lie above it."}, {"for": ["n = 1 in 16 formula units, Ti₁₅BO₃₁F", "n = 1 in 8 formula units, Ti₇BO₁₅F"], "about": "DFT in VASP at 0 K, in small ordered cells, from structures that the learned potential PET-MAD proposed. Each functional has its own relaxations, but for HSE06, which is on the r²SCAN+rVV10 structures. Of the checks against measurements that bear on such cells, r²SCAN+rVV10 passed none and missed 1, as the members' records say. A doped cell is one arrangement in one shape of cell, either of which can decide the sign of a change. Every method here puts undoped anatase, brookite and α-PbO₂-type TiO₂ below rutile, though all three are measured to lie above it."}], "members": [{"member": "n = 0", "r²SCAN+rVV10": -4.3, "PBEsol": -62.8, "LDA": -34.6, "HSE06": -91.3}, {"member": "n = 1 in 16 formula units, Ti₁₅BO₃₁F", "r²SCAN+rVV10": 25.6, "PBEsol": -29.2, "LDA": -1.1, "HSE06": -55.7}, {"member": "n = 1 in 8 formula units, Ti₇BO₁₅F", "r²SCAN+rVV10": 44.7, "PBEsol": -5.7, "LDA": 22.8, "HSE06": -27.5}], "agreement": {"margin": 1.5, "all methods": {"on_each_member's_sign": {"agree": 1, "disagree": 2}, "on_each_pair's_order": {"agree": 3, "disagree": 0}}, "PBEsol against r²SCAN+rVV10": {"on_each_member's_sign": {"agree": 1, "disagree": 2}, "on_each_pair's_order": {"agree": 3, "disagree": 0}, "mean_difference": -54.6, "mean_absolute_difference_as_percent_of_the_mean_size": 219.4, "mean_absolute_difference_in_changes_between_members_as_percent_of_their_mean_size": 16.5}, "LDA against r²SCAN+rVV10": {"on_each_member's_sign": {"agree": 2, "disagree": 0, "too_close_to_tell": 1}, "on_each_pair's_order": {"agree": 3, "disagree": 0}, "mean_difference": -26.3, "mean_absolute_difference_as_percent_of_the_mean_size": 105.8, "mean_absolute_difference_in_changes_between_members_as_percent_of_their_mean_size": 17.1}, "HSE06 against r²SCAN+rVV10": {"on_each_member's_sign": {"agree": 1, "disagree": 2}, "on_each_pair's_order": {"agree": 3, "disagree": 0}, "mean_difference": -80.2, "mean_absolute_difference_as_percent_of_the_mean_size": 322.4, "mean_absolute_difference_in_changes_between_members_as_percent_of_their_mean_size": 30.2}}}, {"quantity": "the α-PbO₂-type phase's energy over the rutile one's, in meV per formula unit", "methods_and_checks": [{"for": ["n = 0"], "about": "DFT in VASP at 0 K, in small ordered cells, from structures that the learned potential PET-MAD proposed. Each functional has its own relaxations, but for HSE06, which is on the r²SCAN+rVV10 structures. Of the checks against measurements that bear on such cells, r²SCAN+rVV10 passed none and missed 1, as the members' records say. Every method here puts undoped anatase, brookite and α-PbO₂-type TiO₂ below rutile, though all three are measured to lie above it."}, {"for": ["n = 1 in 16 formula units, Ti₁₅BO₃₁F", "n = 1 in 8 formula units, Ti₇BO₁₅F"], "about": "DFT in VASP at 0 K, in small ordered cells, from structures that the learned potential PET-MAD proposed. Each functional has its own relaxations, but for HSE06, which is on the r²SCAN+rVV10 structures. Of the checks against measurements that bear on such cells, r²SCAN+rVV10 passed none and missed 1, as the members' records say. A doped cell is one arrangement in one shape of cell, either of which can decide the sign of a change. Every method here puts undoped anatase, brookite and α-PbO₂-type TiO₂ below rutile, though all three are measured to lie above it."}], "members": [{"member": "n = 0", "r²SCAN+rVV10": -26.6, "PBEsol": -22.4, "LDA": -28.5, "HSE06": -6.2}, {"member": "n = 1 in 16 formula units, Ti₁₅BO₃₁F", "r²SCAN+rVV10": -2.5, "PBEsol": 2.4, "LDA": -5.2, "HSE06": 17.1}, {"member": "n = 1 in 8 formula units, Ti₇BO₁₅F", "r²SCAN+rVV10": 4.0, "PBEsol": 9.8, "LDA": 2.9, "HSE06": 22.8}], "agreement": {"margin": 1.5, "all methods": {"on_each_member's_sign": {"agree": 2, "disagree": 1}, "on_each_pair's_order": {"agree": 3, "disagree": 0}}, "PBEsol against r²SCAN+rVV10": {"on_each_member's_sign": {"agree": 2, "disagree": 1}, "on_each_pair's_order": {"agree": 3, "disagree": 0}, "mean_difference": 4.97, "mean_absolute_difference_as_percent_of_the_mean_size": 45.0, "mean_absolute_difference_in_changes_between_members_as_percent_of_their_mean_size": 5.2}, "LDA against r²SCAN+rVV10": {"on_each_member's_sign": {"agree": 3, "disagree": 0}, "on_each_pair's_order": {"agree": 3, "disagree": 0}, "mean_difference": -1.9, "mean_absolute_difference_as_percent_of_the_mean_size": 17.2, "mean_absolute_difference_in_changes_between_members_as_percent_of_their_mean_size": 5.2}, "HSE06 against r²SCAN+rVV10": {"on_each_member's_sign": {"agree": 2, "disagree": 1}, "on_each_pair's_order": {"agree": 3, "disagree": 0}, "mean_difference": 19.6, "mean_absolute_difference_as_percent_of_the_mean_size": 177.6, "mean_absolute_difference_in_changes_between_members_as_percent_of_their_mean_size": 5.2}}}]}